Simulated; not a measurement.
{"formula": "Rb2NaYF6", "space_group": "Fm-3m", "property": "large polarons", "method": {"name": "r²SCAN, by Fröhlich's model and Feynman's solution of it, from the band masses, the Born charges and the vibrations at Γ", "program": "dft", "known_error": "In our tests on six simple semiconductors and halides, the electrons' coupling lay within 20% of the value that follows from measurements in five (listed by Devreese, arXiv:cond-mat/0004497) and was half of it in CuCl (whose measured phonon we took from memory), and holes, edges of d or f bands and compounds of Pb, Bi or Po weren't tested."}, "notes": ["Masses are in electron masses, at the polar phonons' energy from each band edge, and α is the Fröhlich coupling. The model leaves out short-range forces, which can trap a carrier whatever its α.", "The remaining notes are on the crystal's structure and ground state.", "The gap of a halide in r²SCAN is typically 25 to 35% too narrow, by our tests."], "caution": "Some of these results are doubtful; see the notes after them.", "structure": {"cell": {"a": 8.829}, "sites": [["Rb", "8c", 0.25, 0.25, 0.25], ["Na", "4a", 0, 0, 0], ["Y", "4b", 0.5, 0.5, 0.5], ["F", "24e", 0.2554, 0, 0]], "relaxed_in": "r²SCAN", "starting_structure": "a measured one from the Crystallography Open Database"}, "values": {"electron_frohlich_coupling": null, "electron_polaron_binding_meV": null, "electron_polaron_mass_m_e": null, "hole_frohlich_coupling": null, "hole_polaron_binding_meV": null, "hole_polaron_mass_m_e": null, "mean_longitudinal_polar_phonon_meV": null}, "ground_state": {"method": "r²SCAN", "program": "dft", "energy_above_hull_meV_per_atom": 3, "magnetic_order": "none"}, "notes_on_the_results": {"notes": ["A vibration at Γ is imaginary, at 42i cm⁻¹, so the crystal would distort. That vibration's kinetic energy is 100% F.", "ε∞ is 2.06. What follows is for the undistorted crystal, and leaves out any vibration that stays imaginary with the long wave's own field. By the others, 1/ε∞ − 1/ε₀, as a mean over directions, is 0.393. The longitudinal polar modes that screen most lie between 13 and 61 meV. One mean stands for them only roughly. Of all this, only ε∞ counts as a value.", "Electrons, at Γ: the conductivity mass is 0.51, and α uses ⟨√m⟩² = 0.51. Summed over the polar modes, α is 6.05, and with a mean phonon of 32 meV the length √(ħ/2mω) is 15.3 Å. The polaron is bound by 215 meV, and its mass is 3.6. The polaron's binding and mass are unsure, since so strongly coupled a carrier may well trap itself and hop, which a large polaron's model doesn't describe. None of these numbers for the electrons counts as a value, since the crystal would distort.", "Holes, at Γ: the conductivity mass is 5.3, and α uses ⟨√m⟩² = 6.3, over 3 bands. Summed over the polar modes, α is 21.27, and with a mean phonon of 32 meV the length √(ħ/2mω) is 4.4 Å. The polaron is bound by 1610 meV, and its mass is 32000. With the band's anisotropy, the coupling is taken to add to the polaron's mass as α = 23.99 would in a round band. The bands' mixing, which is left out, would make the polaron heavier. By direction and band, the masses run from about 3.1 to 53 or more, so one mass stands for them only roughly. The polaron's binding and mass are unsure, since so strongly coupled a carrier may well trap itself and hop, which a large polaron's model doesn't describe. None of these numbers for the holes counts as a value, since the crystal would distort."]}, "run_times": {"this_property": ["r²SCAN DFPT Γ-point phonons, permittivity and Born charges with their ground state (10 atoms, 4×4×4 k-mesh, further k-points of its own for the field's response): 34 s on 4 vCPUs (AMD EPYC).", "r²SCAN single point with band energies (10 atoms, 4×4×4 k-mesh, bands at 49 k-points): 9 s on 4 vCPUs (AMD EPYC).", "Together these used 2.9 vCPU-minutes."]}}